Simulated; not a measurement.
{"formula": "K2NiF4", "space_group": "I4/mmm", "property": "orbital make-up of the electronic states", "method": {"name": "r²SCAN+U (U = 2.4 eV on Ni), with Löwdin's projections of the states", "program": "our DFT code", "known_error": "In our tests on eleven compounds of Cr to Ni, VASP's U, which acts on other orbitals than our DFT code's, gave the d states 1 to 9 points more of the valence edge, in one made the lowest empty state another band's, and moved the d states' centre up by up to 0.4 eV and the anion's p down by up to 0.6 in the five where those were compared, while another choice of orbitals often changes a share by 10 to 60% of itself."}, "notes": ["Our DFT code projects the states on free atoms' orbitals, made orthogonal by Löwdin's method, and our own script averages over energy, so counts and shares are approximate.", "A shell's centre is the mean energy of the middle 80% of its filled states, over all its element's atoms, and its marks are the means around their 10% and 90% points. Its count includes its share of the bonds, so a formally empty shell has one too.", "What a shell has below the lowest energy that is counted, as in the 2s bands of N, O and F, is left out, so its count can be short.", "Energies are from the valence-band top, and states are counted down to −12 eV, or −17 for K 3p. A shell may have gaps between its marks, so its centre is a mean and needn't be a level. Weight in a distant band can pull a mark far out, and the centre too.", "The U lowers the filled states of the shell that it acts on and raises the empty ones, so these figures depend on its size.", "The shares of the highest filled and the lowest empty state are means over any states that are degenerate with them. Those within 0.3 eV can differ, since a flatter band nearby can outweigh that state.", "The rest of the states lies in shells that aren't named, such as most elements' outer s, or in no orbital, as between the atoms. Most metals' empty p shells aren't projected on, so their neighbours' counts and shares take in part of that weight.", "The remaining notes are on the crystal's structure and ground state.", "In our tests on five chlorides and bromides, the gap in r²SCAN with a U was up to 1.5 eV too narrow. We have tested no fluoride, whose gap may be several eV too narrow.", "r²SCAN+U can choose the wrong magnetic order, or give one to a crystal that really has none."], "values": {"filled_shells": {"K 3p": {"electrons_per_atom": 6.0, "centre_eV": -10.69, "lower_mark_eV": -10.8, "upper_mark_eV": -10.6}, "Ni 3d": {"electrons_per_atom": 8.2, "centre_eV": -1.43, "lower_mark_eV": -4.3, "upper_mark_eV": -0.1}, "F 2p": {"electrons_per_atom": 5.8, "centre_eV": -2.3, "lower_mark_eV": -4.2, "upper_mark_eV": -0.9}}, "shares_within_0.3_eV_of_the_valence_band_top_percent": {"Ni 3d": 68, "F 2p": 31, "the rest": 1}, "shares_within_0.3_eV_of_the_conduction_band_bottom_percent": {"Ni 3d": 88, "F 2p": 8, "the rest": 4}, "shares_of_the_highest_filled_state_percent": {"Ni 3d": 73, "F 2p": 26}, "shares_of_the_lowest_empty_state_percent": {"Ni 3d": 87, "F 2p": 5, "the rest": 7}}, "structure": {"cell": {"a": 4.01, "c": 13.039}, "sites": [["K", "4e", 0, 0, 0.3548], ["Ni", "2a", 0, 0, 0], ["F", "4c", 0, 0.5, 0], ["F", "4e", 0, 0, 0.1539]], "relaxed_in": "r²SCAN+U (U = 2.4 eV on Ni)", "starting_structure": "a measured one from the Crystallography Open Database"}, "ground_state": {"method": "r²SCAN+U", "program": "our DFT code", "energy_above_hull_meV_per_atom": 0, "magnetic_order": "antiferromagnetic"}, "notes_on_the_results": {"notes": ["The highest energy at which K 3p holds most of the states is −10.51 eV, and the next band begins 4.95 eV above that."]}, "run_times": {"this_property": ["Our DFT code, r²SCAN+U single point with density of states (14 atoms, 5×5×5 k-mesh, 1,210-point k-mesh for the density of states, spin-polarised): 50 s on 16 vCPUs (AMD EPYC)."]}}